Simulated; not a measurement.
{"formula": "Ti2CoIrSb2", "space_group": "Pm", "property": "Mössbauer parameters", "of": {"nucleus": "193Ir"}, "method": {"name": "r²SCAN", "program": "dft", "known_error": "These runs use's own PAW data, which differ from the ground state's."}, "notes": ["Spin–orbit coupling is left out, which can move the gradients at and beside Ir and Sb. In our tests it moved some heavy elements' by next to nothing, and Bi's in Bi₂Se₃ by over half.", "The remaining notes are on the crystal's structure and ground state.", "r²SCAN puts the magnetic metals Cr, Fe and Co too low in energy beside many of their compounds, so one that has been made can seem unstable, most of all where that element is among its competing phases.", "With spin–orbit coupling a gap in r²SCAN is usually too narrow, so it needn't be nearer the real one than the gap without."], "caution": "The crystal's structure or ground state is in some doubt; see the notes after the results.", "structure": {"cell": {"a": 7.362, "b": 4.239, "c": 14.079, "beta": 99.83}, "sites": [["Ti", "1a", 0, 0, 0], ["Ti", "1a", 0.2434, 0, 0.7494], ["Ti", "1a", 0.4914, 0, 0.4901], ["Ti", "1a", 0.752, 0, 0.2499], ["Ti", "1b", 0.2427, 0.5, 0.2498], ["Ti", "1b", 0.4898, 0.5, 0.9979], ["Ti", "1b", 0.7448, 0.5, 0.7473], ["Ti", "1b", 0.9942, 0.5, 0.4899], ["Co", "1a", 0.0596, 0, 0.1874], ["Co", "1a", 0.3051, 0, 0.9364], ["Co", "1a", 0.8085, 0, 0.4307], ["Co", "1b", 0.3053, 0.5, 0.43], ["Ir", "1a", 0.5551, 0, 0.6821], ["Ir", "1b", 0.0566, 0.5, 0.6831], ["Ir", "1b", 0.5583, 0.5, 0.1859], ["Ir", "1b", 0.8083, 0.5, 0.9368], ["Sb", "1a", 0.1207, 0, 0.3709], ["Sb", "1a", 0.359, 0, 0.1204], ["Sb", "1a", 0.6081, 0, 0.8741], ["Sb", "1a", 0.8662, 0, 0.6122], ["Sb", "1b", 0.1301, 0.5, 0.8758], ["Sb", "1b", 0.3655, 0.5, 0.612], ["Sb", "1b", 0.6223, 0.5, 0.3766], ["Sb", "1b", 0.8832, 0.5, 0.128]], "relaxed_in": "r²SCAN", "starting_structure": "a calculated one from the Open Quantum Materials Database"}, "values": {"sites": {"Ir1": {"isomer_shift_mm_per_s": 0.66, "quadrupole_splitting_mm_per_s": 0.29, "Vzz_1e21_V_per_m2": 1.85, "asymmetry": 0.27, "Vzz_axis": "along c (along its bonds to Sb and Ti)"}, "Ir2": {"isomer_shift_mm_per_s": 0.68, "quadrupole_splitting_mm_per_s": 0.39, "Vzz_1e21_V_per_m2": 2.55, "asymmetry": 0.05, "Vzz_axis": "along its bonds to Sb and Ti"}, "Ir3": {"isomer_shift_mm_per_s": 0.68, "quadrupole_splitting_mm_per_s": -0.09, "Vzz_1e21_V_per_m2": -0.55, "asymmetry": 0.48, "Vzz_axis": "at 33° to its shortest bond (to Ti)"}, "Ir4": {"isomer_shift_mm_per_s": 0.69, "quadrupole_splitting_mm_per_s": 0.13, "Vzz_1e21_V_per_m2": 0.83, "asymmetry": 0.08, "Vzz_axis": "at 80° to its shortest bond (to Ti)"}}, "mean_isomer_shift_mm_per_s": 0.68}, "ground_state": {"method": "r²SCAN", "program": "dft", "energy_above_hull_meV_per_atom": 19, "magnetic_order": "none"}, "notes_on_the_results": {"notes": ["The parameters are for atoms at rest. Velocities are for the γ ray of 73 keV. The splitting has the sign of eQVzz, for the ground level's tabulated quadrupole moment Q of +751 mb (Stone, IAEA, INDC(NDS)-0833, 2021). A site's number counts its element's sites in the structure's order.", "By Löwdin's projections in the DFT code, Ir1's d orbitals hold 8.17 electrons, and dxy + dx²−y² − (dxz + dyz)/2 − dz² is +0.03, with z along the axis of Vzz; Ir2's d orbitals hold 8.17 electrons, and dxy + dx²−y² − (dxz + dyz)/2 − dz² is +0.02, with z along the axis of Vzz; Ir4's d orbitals hold 8.17 electrons, and dxy + dx²−y² − (dxz + dyz)/2 − dz² is −0.01, with z along the axis of Vzz. These counts move charge from anions to cations, so they compare only between sites with like neighbours, and to about 0.03 electron. A positive imbalance makes Vzz more positive, but uneven p orbitals, which aren't counted, often outweigh it.", "The isomer shift is against Ir metal, from the density at the nucleus by a straight line that is fitted to the measured shifts of 7 sites. So few sites make the known error itself unsure, and five of them are complex ions, which we calculated in salts of our own choice.", "The remaining notes are on the crystal's structure and ground state.", "The ground state's band edges weren't searched for again with spin–orbit coupling, so its gap with that may be too wide.", "Without spin–orbit coupling, a narrow gap in r²SCAN of a compound of Sb, Te, Hg or Tl can be too wide as well as too narrow."]}, "run_times": {"this_property": ["r²SCAN single point with electric field gradients (24 atoms, 100 k-points): 3.7 min on 4 vCPUs (Intel Xeon).", "r²SCAN single point (24 atoms, 100 k-points): 68 s on 16 vCPUs (AMD EPYC).", "Together these used 33 vCPU-minutes."]}}